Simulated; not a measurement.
{"formula": "Sr3Co2O4Cl2", "space_group": "I4/mmm", "property": "electric field gradients and quadrupole couplings", "method": {"name": "r²SCAN+U (U = 2.3 eV on Co)", "program": "dft", "known_error": "In our tests on 74 crystals, none a known magnet or with a U, 83 quadrupole couplings lay typically 10% from the measured ones, but small ones can be far off, and in four salts with nearly degenerate d orbitals Fe's Mössbauer splittings were mostly 1.6 to 3 times too large."}, "notes": ["The gradients are for atoms at rest. Vzz is the tensor's principal value of largest size. A coupling is the size of eQVzz/h, for the isotope's tabulated quadrupole moment Q (Stone, IAEA, INDC(NDS)-0833, 2021). A site's number counts its element's sites in the structure's order.", "The gradients are those of the magnetic state, whose order, uneven filling of the orbitals or slight distortion can give a site a gradient or an asymmetry that the structure's symmetry forbids. Where it makes a site's atoms differ, the largest is given. An NQR line leaves out the hyperfine field of that order, which would split it.", "The remaining notes are on the crystal's structure and ground state.", "In our tests on oxides, the gap in r²SCAN with a U missed measured ones by 0.5 eV on average, and was about as often too wide as too narrow.", "r²SCAN+U can choose the wrong magnetic order, or give one to a crystal that really has none."], "caution": "The crystal's structure or ground state is in some doubt; see the notes after the results.", "values": {"sites": {"Sr1": {"Vzz_1e21_V_per_m2": -3.18, "asymmetry": 0.0, "isotope": "87Sr", "quadrupole_coupling_size_MHz": 23.5, "highest_NQR_line_MHz": 3.91}, "Sr2": {"Vzz_1e21_V_per_m2": 0.013, "asymmetry": 0.04, "isotope": "87Sr", "quadrupole_coupling_size_MHz": 0.095, "highest_NQR_line_MHz": 0.016}, "Co": {"Vzz_1e21_V_per_m2": 1.16, "asymmetry": 0.0, "isotope": "59Co", "quadrupole_coupling_size_MHz": 11.8, "highest_NQR_line_MHz": 2.53}, "O": {"Vzz_1e21_V_per_m2": 6.24, "asymmetry": 0.63, "isotope": "17O", "quadrupole_coupling_size_MHz": 3.86, "highest_NQR_line_MHz": 1.09}, "Cl": {"Vzz_1e21_V_per_m2": 0.64, "asymmetry": 0.0, "Vzz_axis": "along c (towards a neighbouring Co)", "isotope": "35Cl", "quadrupole_coupling_size_MHz": 1.26, "highest_NQR_line_MHz": 0.632}}}, "structure": {"cell": {"a": 4.013, "c": 22.365}, "sites": [["Sr", "2a", 0, 0, 0], ["Sr", "4e", 0, 0, 0.1505], ["Co", "4e", 0, 0, 0.4249], ["O", "8g", 0, 0.5, 0.0768], ["Cl", "4e", 0, 0, 0.2973]], "relaxed_in": "r²SCAN+U (U = 2.3 eV on Co)", "starting_structure": "a calculated one from the Materials Project"}, "ground_state": {"method": "r²SCAN+U", "program": "dft", "energy_above_hull_meV_per_atom": 26, "magnetic_order": "antiferromagnetic"}, "notes_on_the_results": {"notes": ["By Löwdin's projections, Cl's p orbital along the axis of Vzz holds 1.82 electrons, and the two across it 1.82 each on average. These counts move charge from anions to cations, so they compare only between sites with like neighbours, and to about 0.03 electron. In our tests an imbalance of under 0.2 electron followed the gradient poorly.", "The remaining notes are on the crystal's structure and ground state.", "The electrons with a U may settle in several states, and this is the lowest that a search found in this cell."]}, "run_times": {"this_property": ["r²SCAN+U single point with electric field gradients (22 atoms, 100 k-points, spin-polarised): 56 s on 16 vCPUs (AMD EPYC).", "r²SCAN+U single point (22 atoms, 100 k-points, spin-polarised): 63 s on 16 vCPUs (AMD EPYC).", "Together these used 32 vCPU-minutes."]}}